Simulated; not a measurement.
{"formula": "Mo3CoPtN", "space_group": "P2_13", "property": "electric field gradients and quadrupole couplings", "method": {"name": "r²SCAN", "program": "dft", "known_error": "In our tests on 74 crystals, none a known magnet or with a U, 83 quadrupole couplings lay typically 10% from the measured ones, but small ones can be far off, and in four salts with nearly degenerate d orbitals Fe's Mössbauer splittings were mostly 1.6 to 3 times too large."}, "notes": ["The gradients are for atoms at rest. Vzz is the tensor's principal value of largest size. A coupling is the size of eQVzz/h, for the isotope's tabulated quadrupole moment Q (Stone, IAEA, INDC(NDS)-0833, 2021).", "Spin–orbit coupling is left out, which can move the gradients at and beside Pt. In our tests it moved some heavy elements' by next to nothing, and Bi's in Bi₂Se₃ by over half.", "The gradients are those of the magnetic state, whose order, uneven filling of the orbitals or slight distortion can give a site a gradient or an asymmetry that the structure's symmetry forbids. Where it makes a site's atoms differ, the largest is given. An NQR line leaves out the hyperfine field of that order, which would split it.", "The remaining notes are on the crystal's structure and ground state.", "r²SCAN can give a metal moments that are too large, or that the real one lacks, and can choose the wrong order."], "caution": "Some of these results are doubtful; see the notes after them.", "values": {"sites": {"Mo": {"Vzz_1e21_V_per_m2": 5.78, "asymmetry": 0.74, "isotope": "95Mo", "quadrupole_coupling_size_MHz": 3.08, "highest_NQR_line_MHz": 0.85}, "Co": {"Vzz_1e21_V_per_m2": -0.83, "asymmetry": 0.0, "Vzz_axis": "along ⟨111⟩", "isotope": "59Co", "quadrupole_coupling_size_MHz": 8.44, "highest_NQR_line_MHz": 1.81}, "Pt": {"Vzz_1e21_V_per_m2": null}, "N": {"Vzz_1e21_V_per_m2": 0.34, "asymmetry": 0.0, "isotope": "14N", "quadrupole_coupling_size_MHz": 0.167, "highest_NQR_line_MHz": 0.125}}}, "structure": {"cell": {"a": 6.746}, "sites": [["Mo", "12b", 0.0403, 0.1275, 0.8055], ["Co", "4a", 0.1858, 0.1858, 0.1858], ["Pt", "4a", 0.5635, 0.5635, 0.5635], ["N", "4a", 0.874, 0.874, 0.874]], "relaxed_in": "r²SCAN", "starting_structure": "a guess, made by putting other elements into another crystal's structure, and relaxing or resizing it with learned potentials"}, "ground_state": {"method": "r²SCAN", "program": "dft", "energy_above_hull_meV_per_atom": 0, "magnetic_order": "ferromagnetic"}, "notes_on_the_results": {"notes": ["In 10²¹ V/m², Vzz comes out as +2.73 (asymmetry 0.00) at Pt. That isn't given as a value, since it's what is left of large parts that cancel, on which our codes have disagreed.", "Among the atoms of Co, Vzz lies along 4 different directions.", "By Löwdin's projections, Co's d orbitals hold 7.68 electrons, and dxy + dx²−y² − (dxz + dyz)/2 − dz² is −0.03, with z along the axis of Vzz. These counts move charge from anions to cations, so they compare only between sites with like neighbours, and to about 0.03 electron. A positive imbalance makes Vzz more positive, but uneven p orbitals, which aren't counted, often outweigh it.", "At Mo and N, a coarser mesh of k-points may change the gradient by up to a quarter, or by 0.04 × 10²¹ V/m² where it is small."]}, "run_times": {"this_property": ["r²SCAN single point with electric field gradients, 2 runs (24 atoms, spin-polarised): 88 s (686 k-points) and 3.3 min (432 k-points) on 16 vCPUs.", "r²SCAN single point (24 atoms, 432 k-points, spin-polarised): 66 s on 16 vCPUs (AMD EPYC).", "Together these used 94 vCPU-minutes."]}}